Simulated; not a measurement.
{"subject": "A step of wet etching: the Ge–S bond of GeH₂(OH)–SGeH₃, attacked in water by HF, with 3 further water molecules", "context": "The cluster is a free molecule that stands for one site of GeS₂, with no lattice to hold it. The etchant is met in dilute HF. Clusters and etchants are crossed systematically, so this needn't be a workable etch, and one step's rate isn't a film's etch rate.", "cluster_smiles": "[OH][GeH2:1][S:2][GeH3]", "etchant_smiles": "[FH:3]", "numbered_atoms": "1 is the centre, 2 leaves it, and 3 or an atom like it attacks. Protons on N, O, S and halogens are free to move, so the names are of the starting forms.", "total_charge": 0, "method": {"search": "A learned potential (OrbMol-v2), with a correction for the solvent that we fitted to DFT, searched at random for the complexes, intermediates and saddles, with protons passing directly or by way of the other molecules. It kept only paths on which the named etchant breaks the named bond, though a water may bind the centre too, and which leave the cluster's other bonds whole. So an attack by another of the molecules, on another bond or on a capping group may be faster. Most of that search ran on a quicker network that we taught to copy the potential, which then refined the lowest. All structures are closed shells, so no path by way of radicals, or of the solid's own electrons and holes, was searched.", "structures_and_vibrations": "B3LYP-D4 in PySCF, in a C-PCM continuum of water with SMD's radii (but at least 2 Å for metals), then converged the lowest candidates, followed each saddle downhill to both its ends by relaxations in short steps, and gave the vibrations, by differences of its forces. Its basis is def2-SVP on H to F, and def2-TZVP on heavier atoms without the main groups' f functions, with diffuse functions on N, chalcogens and halogens. Every structure, vibration and energy here is from DFT or beyond. ", "energies": "Final energies are single points by PySCF, in the def2-TZVPD basis with density fitting, in SMD's continuum of water at 25 °C, with SMD18's radii for Br and I and at least 2 Å for each metal. Elements past Kr have def2's scalar-relativistic core potentials, and there is no other relativity, no spin–orbit coupling and no counterpoise correction. The second continuum is C-PCM, with 1.2 times the van der Waals radii (1.32 Å for H, and at least 2.4 Å for metals) and no surface tensions. The values in a vacuum are on the same structures. There most ions with two or more negative charges don't bind their last electrons, which only the basis holds in. CCSD(T) is a composite estimate of its basis limit in a vacuum, with ωB97M-V's solvation energy added: Hartree–Fock in quadruple zeta, MP2's correlation extrapolated from triple and quadruple zeta (both by PySCF), and Psi4's DLPNO-CCSD(T) less its local MP2 in triple zeta, with its normal cut-offs, but for a tight one on pairs and looser ones on triples. The bases are jun-cc-pV(n+d)Z for H, B to F and Al to Cl, cc-pwCVnZ for the d block, and aug-cc-pwCVnZ less its highest diffuse shell for the heavier p block, with core potentials from Cu on. The d block's outer cores and the heavier p block's d shells are correlated, and other cores are frozen. On 14 small reactions of ours, the local approximation was 0.014 eV (0.6% of their mean size) from canonical CCSD(T) on average, and at most 0.04 eV (3%), and bound every complex a little too weakly.", "charges_and_bond_orders": "Charges, Wiberg's bond orders (both in intrinsic atomic orbitals) and frontier levels are ωB97M-V's in SMD. Atoms are numbered by their lines in that point's own structure, and angles are in degrees.", "free_energies": "A free energy adds to each method's energy the zero-point and thermal terms of a rigid rotor and harmonic oscillator, with Grimme's free-rotor entropy for soft modes, at 1 mol/L. Each state is the lowest arrangement that was found for it, with no symmetry number or entropy of conformers, so values are for one bond. Changes of conformer and of hydrogen bonds, the moves of protons away from an intermediate's centre or within the reactants' and products' complexes, and a metal's uptake of water are all taken to be fast.", "barriers_and_rates": "The barrier is the largest rise in free energy along the path, from the separate reactants, their complex, or any intermediate that is reached before that rise's top. B3LYP-D4, with estimated thermal terms, judges which minima off the path are so reached. But where such a minimum seemed deep enough to raise the barrier, and its way in lay within about 30 kJ/mol of that top, ωB97M-V at 25 °C settles it for all methods. Every method's barrier is along the path that is lowest by ωB97M-V, which needn't be its own lowest. Rates are Eyring's, with no tunnelling or recrossing. The continuum is that of pure water at 25 °C at every temperature, which is a rough stand-in for a hot or concentrated bath, and its own entropy is counted in the energy. Bringing molecules together costs a gas's entropy here, so a barrier from the separate reactants probably grows too fast with temperature, by roughly 15 kJ/mol in 100 K, and these rates give no reliable activation energy."}, "known_errors": "These calculations missed their check against measurements, in every method. On 31 measured rates of molecules in water, ωB97M-V's barriers are 13 kJ/mol (17%) off on average, which is over a hundredfold in rate. It orders 49 of 53 clearly different pairs of molecules' rates rightly, but its differences are about as far off as the measured ones are large. Against 19 etch rates of Si, Ge and their compounds, each taken as one site's barrier, it's 27 kJ/mol (30%) off, and orders only 16 of 21 clear pairs rightly, so it doesn't predict selectivities. Its 22 activation energies are 30 kJ/mol (51%) too low on average. No molecule tested an oxidation, fluoride's attack on Si, or any bond of Si or Ge but Si–O, and nothing tested HfO₂, ZrO₂, a low-k film or any III–V compound but AlN. In our own tests, three new searches in place of the one, with an earlier and less thorough way of following them up, moved 102 barriers by 4 kJ/mol (6%) on average, 13 of them by over 10, and by at most 26. Converging and vibrating the structures again in a triple-zeta basis on every atom moved 21 smaller cases' barriers by 1.2 kJ/mol (1.4%) on average, and by at most 4. The forces leave out the grid's response. Adding it, on a finer grid, moved 34 structures' free energies by 0.3 kJ/mol on average (0.4% of a typical barrier), and by at most 3.", "separate_reactants": {"about": "The zero of every level is the cluster alone at 1 mol/L, and the etchant together with its waters at 1 mol/L, each in the continuum.", "cluster": {"centre": "Ge2", "centre's_charge": 0.9, "centre's_neighbours": [{"atoms": "Ge2–S3", "group": "S(Ge), which leaves", "length_ang": 2.24, "bond_order": 0.96, "charge": -0.49, "hydrogen_bonds_accepted": 0}, {"atoms": "Ge2–O1", "group": "OH", "length_ang": 1.819, "bond_order": 0.74, "charge": -0.89, "hydrogen_bonds_accepted": 0, "angle_from_the_leaving_atom": 110}, {"atoms": "Ge2–H6", "group": "H", "length_ang": 1.531, "bond_order": 0.92, "charge": -0.09, "angle_from_the_leaving_atom": 111}, {"atoms": "Ge2–H7", "group": "H", "length_ang": 1.535, "bond_order": 0.92, "charge": -0.09, "angle_from_the_leaving_atom": 106}], "highest_filled_eV": -9.343, "lowest_empty_eV": 0.879}, "etchant_with_its_waters": {"molecules": "HF + 3 H₂O", "highest_filled_eV": -11.694}}, "mechanism": "associative: the centre takes a new group, and the bond breaks afterwards", "lowest_path_found": [{"point": "the reactants' complex", "molecules": "Ge₂H₆SO + HF + 3 H₂O", "free_energy_at_25_C_kJ_per_mol": {"ωB97M-V": 24.4, "PBE0-D3(BJ)": 17.2, "r²SCAN-D4": 18.5, "LC-ωPBE-D3(BJ)": 22.3, "ωB97M-V in C-PCM": 25.3}, "energy_without_thermal_terms_by_ωB97M-V_kJ_per_mol": -32.6, "centre": "Ge2", "centre's_charge": 0.9, "centre's_neighbours": [{"atoms": "Ge2–S3", "group": "S(Ge), which leaves", "length_ang": 2.257, "bond_order": 0.93, "charge": -0.48, "hydrogen_bonds_accepted": 1}, {"atoms": "Ge2–O1", "group": "OH", "length_ang": 1.81, "bond_order": 0.75, "charge": -0.85, "hydrogen_bonds_accepted": 1, "angle_from_the_leaving_atom": 110}, {"atoms": "Ge2–H10", "group": "H", "length_ang": 1.529, "bond_order": 0.94, "charge": -0.07, "angle_from_the_leaving_atom": 107}, {"atoms": "Ge2–H11", "group": "H", "length_ang": 1.534, "bond_order": 0.92, "charge": -0.09, "angle_from_the_leaving_atom": 109}], "imaginary_modes_counted_as_real_per_cm": ["64i"]}, {"point": "saddle 1", "what": "Between the two ends of its descents, Ge2–F5 forms, H18 moves from F5 to O7 and H19 moves from O7 to O6.", "unstable_mode_per_cm": "495i", "that_mode_mostly_changes": ["O6–H19", "O7–H19"], "free_energy_at_25_C_kJ_per_mol": {"ωB97M-V": 57.9, "PBE0-D3(BJ)": 52.7, "r²SCAN-D4": 46.0, "LC-ωPBE-D3(BJ)": 58.0, "ωB97M-V in C-PCM": 60.0}, "energy_without_thermal_terms_by_ωB97M-V_kJ_per_mol": 5.8, "centre": "Ge2", "centre's_charge": 0.95, "centre's_neighbours": [{"atoms": "Ge2–S3", "group": "S(Ge), which leaves", "length_ang": 2.355, "bond_order": 0.77, "charge": -0.58, "hydrogen_bonds_accepted": 0}, {"atoms": "Ge2–O1", "group": "OH", "length_ang": 1.845, "bond_order": 0.68, "charge": -0.84, "hydrogen_bonds_accepted": 1, "angle_from_the_leaving_atom": 97}, {"atoms": "Ge2–F5", "group": "F", "length_ang": 2.159, "bond_order": 0.25, "charge": -0.66, "hydrogen_bonds_accepted": 1, "angle_from_the_leaving_atom": 177}, {"atoms": "Ge2–H10", "group": "H", "length_ang": 1.529, "bond_order": 0.9, "charge": -0.11, "angle_from_the_leaving_atom": 100}, {"atoms": "Ge2–H11", "group": "H", "length_ang": 1.53, "bond_order": 0.91, "charge": -0.1, "angle_from_the_leaving_atom": 96}], "other_changing_bonds": [{"atoms": "F5–H18", "length_ang": 1.386, "bond_order": 0.22}, {"atoms": "O6–H19", "length_ang": 1.259, "bond_order": 0.38}, {"atoms": "O7–H18", "length_ang": 1.05, "bond_order": 0.61}, {"atoms": "O7–H19", "length_ang": 1.164, "bond_order": 0.47}]}, {"point": "intermediate 1", "what": "an adduct", "molecules": "Ge₂H₆SOF⁻ + H₃O⁺ + 2 H₂O", "free_energy_at_25_C_kJ_per_mol": {"ωB97M-V": 55.9, "PBE0-D3(BJ)": 52.1, "r²SCAN-D4": 46.5, "LC-ωPBE-D3(BJ)": 58.1, "ωB97M-V in C-PCM": 58.4}, "energy_without_thermal_terms_by_ωB97M-V_kJ_per_mol": -2.8, "centre": "Ge2", "centre's_charge": 0.99, "centre's_neighbours": [{"atoms": "Ge2–S3", "group": "S(Ge), which leaves", "length_ang": 2.407, "bond_order": 0.7, "charge": -0.61, "hydrogen_bonds_accepted": 0}, {"atoms": "Ge2–O1", "group": "OH", "length_ang": 1.86, "bond_order": 0.64, "charge": -0.81, "hydrogen_bonds_accepted": 1, "angle_from_the_leaving_atom": 93}, {"atoms": "Ge2–F5", "group": "F", "length_ang": 2.015, "bond_order": 0.33, "charge": -0.66, "hydrogen_bonds_accepted": 1, "angle_from_the_leaving_atom": 176}, {"atoms": "Ge2–H10", "group": "H", "length_ang": 1.532, "bond_order": 0.89, "charge": -0.12, "angle_from_the_leaving_atom": 97}, {"atoms": "Ge2–H11", "group": "H", "length_ang": 1.532, "bond_order": 0.9, "charge": -0.11, "angle_from_the_leaving_atom": 93}], "imaginary_modes_counted_as_real_per_cm": ["16i"]}, {"point": "saddle 2", "what": "Between the two ends of its descents, Ge2–S3 breaks and H15 moves from O6 to S3.", "unstable_mode_per_cm": "990i", "that_mode_mostly_changes": ["O6–H15", "S3–H15"], "free_energy_at_25_C_kJ_per_mol": {"ωB97M-V": 72.0, "PBE0-D3(BJ)": 67.1, "r²SCAN-D4": 61.1, "LC-ωPBE-D3(BJ)": 71.4, "ωB97M-V in C-PCM": 74.8}, "energy_without_thermal_terms_by_ωB97M-V_kJ_per_mol": 26.7, "centre": "Ge2", "centre's_charge": 1.17, "centre's_neighbours": [{"atoms": "Ge2–S3", "group": "SH(Ge), which leaves", "length_ang": 3.011, "bond_order": 0.22, "charge": -0.58, "hydrogen_bonds_accepted": 0}, {"atoms": "Ge2–O1", "group": "OH", "length_ang": 1.811, "bond_order": 0.74, "charge": -0.83, "hydrogen_bonds_accepted": 1, "angle_from_the_leaving_atom": 88}, {"atoms": "Ge2–F5", "group": "F", "length_ang": 1.832, "bond_order": 0.53, "charge": -0.64, "hydrogen_bonds_accepted": 0, "angle_from_the_leaving_atom": 176}, {"atoms": "Ge2–H10", "group": "H", "length_ang": 1.521, "bond_order": 0.91, "charge": -0.09, "angle_from_the_leaving_atom": 79}, {"atoms": "Ge2–H11", "group": "H", "length_ang": 1.52, "bond_order": 0.92, "charge": -0.09, "angle_from_the_leaving_atom": 78}], "other_changing_bonds": [{"atoms": "S3–H15", "length_ang": 1.618, "bond_order": 0.54}, {"atoms": "O6–H15", "length_ang": 1.256, "bond_order": 0.38}]}, {"point": "the products' complex", "molecules": "GeH₃OF + GeH₄S + 3 H₂O", "free_energy_at_25_C_kJ_per_mol": {"ωB97M-V": 32.9, "PBE0-D3(BJ)": 40.9, "r²SCAN-D4": 35.8, "LC-ωPBE-D3(BJ)": 36.6, "ωB97M-V in C-PCM": 37.7}, "energy_without_thermal_terms_by_ωB97M-V_kJ_per_mol": -16.6, "centre": "Ge2", "centre's_charge": 1.25, "centre's_neighbours": [{"atoms": "Ge2–S3", "group": "SH(Ge), which leaves", "length_ang": 4.671, "bond_order": 0, "charge": -0.36, "hydrogen_bonds_accepted": 1}, {"atoms": "Ge2–O1", "group": "OH", "length_ang": 1.784, "bond_order": 0.81, "charge": -0.86, "hydrogen_bonds_accepted": 1}, {"atoms": "Ge2–F5", "group": "F", "length_ang": 1.801, "bond_order": 0.58, "charge": -0.6, "hydrogen_bonds_accepted": 0}, {"atoms": "Ge2–H10", "group": "H", "length_ang": 1.524, "bond_order": 0.93, "charge": -0.09}, {"atoms": "Ge2–H11", "group": "H", "length_ang": 1.526, "bond_order": 0.91, "charge": -0.1}]}], "barrier": {"at_25_C_kJ_per_mol": {"ωB97M-V": 72.0, "PBE0-D3(BJ)": 67.1, "r²SCAN-D4": 61.1, "LC-ωPBE-D3(BJ)": 71.4, "ωB97M-V in C-PCM": 74.8}, "range_over_the_methods_kJ_per_mol": 13.7, "that_range_as_percent_of_ωB97M-V's_barrier": 19, "by_ωB97M-V_it_runs": "from the separate reactants to saddle 2", "its_parts_by_ωB97M-V_kJ_per_mol": {"energy_in_a_vacuum": 39.0, "the_continuum": -12.3, "zero_point_energy": -3.7, "thermal_enthalpy": 1.6, "minus_T_times_entropy": 47.4}, "the_same_rise_by_the_structures'_B3LYP-D4_kJ_per_mol": 73.8}, "rates": [{"celsius": 25, "barrier_by_ωB97M-V_kJ_per_mol": 72.0, "log10_of_the_rate_per_second_with_1_mol_per_L_of_etchant": {"ωB97M-V": 0.2, "PBE0-D3(BJ)": 1.0, "r²SCAN-D4": 2.1, "LC-ωPBE-D3(BJ)": 0.3, "ωB97M-V in C-PCM": -0.3}, "log10_of_the_dilute_rate_constant_from_the_separate_reactants_by_ωB97M-V_L_per_mol_s": 0.2}, {"celsius": 80, "barrier_by_ωB97M-V_kJ_per_mol": 81.4, "log10_of_the_rate_per_second_with_1_mol_per_L_of_etchant": {"ωB97M-V": 0.8, "PBE0-D3(BJ)": 1.6, "r²SCAN-D4": 2.4, "LC-ωPBE-D3(BJ)": 0.9, "ωB97M-V in C-PCM": 0.4}}], "another_path": {"mechanism": "associative: the centre takes a new group, and the bond breaks afterwards", "points": ["the reactants' complex", {"point": "saddle 3", "what": "Between the two ends of its descents, Ge2–F5 forms, H17 moves from O6 to O1, H18 moves from F5 to O7 and H19 moves from O7 to O6.", "unstable_mode_per_cm": "585i", "that_mode_mostly_changes": ["O7–H19", "O6–H19"], "free_energy_at_25_C_kJ_per_mol": {"ωB97M-V": 62.9, "PBE0-D3(BJ)": 56.8, "r²SCAN-D4": 48.7, "LC-ωPBE-D3(BJ)": 62.5, "ωB97M-V in C-PCM": 64.2}, "energy_without_thermal_terms_by_ωB97M-V_kJ_per_mol": 11.8, "centre": "Ge2", "centre's_charge": 0.97, "centre's_neighbours": [{"atoms": "Ge2–S3", "group": "S(Ge), which leaves", "length_ang": 2.401, "bond_order": 0.7, "charge": -0.58, "hydrogen_bonds_accepted": 1}, {"atoms": "Ge2–O1", "group": "OH", "length_ang": 1.839, "bond_order": 0.69, "charge": -0.83, "hydrogen_bonds_accepted": 1, "angle_from_the_leaving_atom": 97}, {"atoms": "Ge2–F5", "group": "F", "length_ang": 2.098, "bond_order": 0.28, "charge": -0.66, "hydrogen_bonds_accepted": 1, "angle_from_the_leaving_atom": 178}, {"atoms": "Ge2–H10", "group": "H", "length_ang": 1.529, "bond_order": 0.9, "charge": -0.11, "angle_from_the_leaving_atom": 96}, {"atoms": "Ge2–H11", "group": "H", "length_ang": 1.53, "bond_order": 0.91, "charge": -0.1, "angle_from_the_leaving_atom": 94}], "other_changing_bonds": [{"atoms": "O1–H17", "length_ang": 1.526, "bond_order": 0.19}, {"atoms": "F5–H18", "length_ang": 1.46, "bond_order": 0.18}, {"atoms": "O6–H17", "length_ang": 1.03, "bond_order": 0.65}, {"atoms": "O6–H19", "length_ang": 1.188, "bond_order": 0.44}, {"atoms": "O7–H18", "length_ang": 1.029, "bond_order": 0.65}, {"atoms": "O7–H19", "length_ang": 1.232, "bond_order": 0.4}]}, {"point": "intermediate 2", "what": "an adduct", "molecules": "Ge₂H₇SOF + 3 H₂O", "free_energy_at_25_C_kJ_per_mol": {"ωB97M-V": 17.5, "PBE0-D3(BJ)": 22.3, "r²SCAN-D4": 20.9, "LC-ωPBE-D3(BJ)": 20.8, "ωB97M-V in C-PCM": 13.4}, "energy_without_thermal_terms_by_ωB97M-V_kJ_per_mol": -34.5, "centre": "Ge2", "centre's_charge": 0.94, "centre's_neighbours": [{"atoms": "Ge2–S3", "group": "S(Ge), which leaves", "length_ang": 2.254, "bond_order": 0.93, "charge": -0.47, "hydrogen_bonds_accepted": 1}, {"atoms": "Ge2–O1", "group": "OH₂", "length_ang": 2.376, "bond_order": 0.21, "charge": -0.75, "hydrogen_bonds_accepted": 0, "angle_from_the_leaving_atom": 85}, {"atoms": "Ge2–F5", "group": "F", "length_ang": 1.855, "bond_order": 0.5, "charge": -0.64, "hydrogen_bonds_accepted": 0, "angle_from_the_leaving_atom": 99}, {"atoms": "Ge2–H10", "group": "H", "length_ang": 1.527, "bond_order": 0.91, "charge": -0.09, "angle_from_the_leaving_atom": 116}, {"atoms": "Ge2–H11", "group": "H", "length_ang": 1.525, "bond_order": 0.92, "charge": -0.09, "angle_from_the_leaving_atom": 115}]}, {"point": "saddle 4", "what": "Between the two ends of its descents, Ge2–S3 breaks, H15 moves from O6 to S3, H18 moves from O8 to O6 and H20 moves from O1 to O8.", "unstable_mode_per_cm": "644i", "that_mode_mostly_changes": ["S3–H15", "O6–H15"], "free_energy_at_25_C_kJ_per_mol": {"ωB97M-V": 74.3, "PBE0-D3(BJ)": 69.6, "r²SCAN-D4": 62.8, "LC-ωPBE-D3(BJ)": 73.4, "ωB97M-V in C-PCM": 72.7}, "energy_without_thermal_terms_by_ωB97M-V_kJ_per_mol": 31.1, "centre": "Ge2", "centre's_charge": 1.16, "centre's_neighbours": [{"atoms": "Ge2–S3", "group": "S(Ge), which leaves", "length_ang": 3.03, "bond_order": 0.21, "charge": -0.65, "hydrogen_bonds_accepted": 1}, {"atoms": "Ge2–O1", "group": "OH", "length_ang": 1.797, "bond_order": 0.76, "charge": -0.84, "hydrogen_bonds_accepted": 1, "angle_from_the_leaving_atom": 90}, {"atoms": "Ge2–F5", "group": "F", "length_ang": 1.841, "bond_order": 0.52, "charge": -0.64, "hydrogen_bonds_accepted": 0, "angle_from_the_leaving_atom": 172}, {"atoms": "Ge2–H10", "group": "H", "length_ang": 1.522, "bond_order": 0.91, "charge": -0.1, "angle_from_the_leaving_atom": 78}, {"atoms": "Ge2–H11", "group": "H", "length_ang": 1.519, "bond_order": 0.92, "charge": -0.09, "angle_from_the_leaving_atom": 77}], "other_changing_bonds": [{"atoms": "S3–H15", "length_ang": 1.703, "bond_order": 0.44}, {"atoms": "O6–H15", "length_ang": 1.173, "bond_order": 0.46}, {"atoms": "O6–H18", "length_ang": 1.035, "bond_order": 0.64}, {"atoms": "O8–H18", "length_ang": 1.514, "bond_order": 0.2}]}, "the products' complex"], "barrier_at_25_C_kJ_per_mol": {"ωB97M-V": 74.3, "PBE0-D3(BJ)": 69.6, "r²SCAN-D4": 62.8, "LC-ωPBE-D3(BJ)": 73.4, "ωB97M-V in C-PCM": 72.7}}, "net_reaction": {"about": "That bond's reaction with the neutral reagent, between separate molecules in the continuum with no explicit water, each at 1 mol/L but for water, which is pure. Against eight measured equilibria, ωB97M-V's net reactions are 28 kJ/mol (109%) too favourable for the four in which HF replaces a borate's OH, and 6 (47%) off on average for the rest. Against the NBS tables (Wagman et al., J. Phys. Chem. Ref. Data 11, Suppl. 2, 1982), ωB97M-V in SMD hydrates a lone HF 14 kJ/mol (43%) too weakly, and a water 4 kJ/mol (16%) too strongly, which by itself makes the side with HF too high.", "smiles": "F + [OH][GeH2][S][GeH3] >> [OH][GeH2][F] + [SH][GeH3]", "free_energy_at_25_C_kJ_per_mol": {"ωB97M-V": -23.8, "PBE0-D3(BJ)": -13.1, "r²SCAN-D4": -22.8, "LC-ωPBE-D3(BJ)": -20.6, "CCSD(T)": -16.2, "ωB97M-V in C-PCM": -21.9}, "energy_without_thermal_terms_by_ωB97M-V_kJ_per_mol": -11.6}, "starts_in_the_search": 10453, "series": ["GeH₂(OH) bound to a chalcogen, in which what changes is the group that leaves", "GeH₂(OH)–SGeH₃ with each etchant"], "structures_ang": {"the separate cluster": ["O 0.272 1.659 -1.453", "Ge -0.285 -0.071 -1.526", "S -1.399 -0.600 0.344", "Ge 0.287 -0.546 1.859", "H -0.475 2.279 -1.447", "H 1.030 -0.848 -1.632", "H -1.279 -0.241 -2.683", "H 1.460 -1.374 1.311", "H 0.705 0.913 2.102", "H -0.317 -1.172 3.124"], "the reactants' complex": ["O 1.691 -0.763 0.386", "Ge 1.675 -0.602 -1.417", "S 0.183 0.966 -2.056", "Ge -1.681 -0.309 -2.320", "F -2.009 0.434 1.891", "O -0.571 -1.859 1.438", "O 1.914 1.498 1.856", "O -0.538 2.091 0.977", "H 0.866 -1.189 0.739", "H 3.066 -0.071 -1.765", "H 1.271 -1.950 -2.028", "H -1.498 -1.159 -3.586", "H -1.856 -1.190 -1.077", "H -2.817 0.712 -2.472", "H -1.379 1.160 1.495", "H -1.034 -2.375 0.760", "H -1.153 -1.086 1.602", "H 1.988 1.253 2.790", "H 1.917 0.639 1.356", "H 0.360 1.950 1.395", "H -0.394 1.850 0.036"], "saddle 1": ["O 0.453 -1.699 -0.448", "Ge 1.710 -0.480 -1.031", "S 0.777 -0.125 -3.164", "Ge -1.047 1.062 -2.645", "F 2.610 -0.902 0.885", "O -0.865 -0.840 1.687", "O 1.224 -0.404 2.821", "O -2.015 1.534 1.159", "H -0.118 -1.943 -1.195", "H 1.519 0.910 -0.422", "H 3.025 -1.075 -1.536", "H -0.673 2.143 -1.608", "H -1.551 1.721 -3.942", "H -2.145 0.153 -2.058", "H 1.381 -1.055 3.525", "H -1.602 1.925 0.371", "H -0.477 -1.182 0.828", "H 1.880 -0.625 2.030", "H 0.179 -0.600 2.348", "H -2.954 1.455 0.926", "H -1.311 0.025 1.471"], "intermediate 1": ["O 0.243 -1.751 -0.366", "Ge 1.704 -0.759 -0.950", "S 0.737 -0.395 -3.124", "Ge -0.877 1.070 -2.649", "F 2.465 -1.200 0.863", "O -0.940 -0.804 1.667", "O 1.205 -0.539 3.014", "O -1.916 1.540 1.113", "H -0.364 -1.881 -1.114", "H 1.696 0.706 -0.501", "H 2.880 -1.552 -1.529", "H -0.363 2.079 -1.597", "H -1.251 1.814 -3.946", "H -2.128 0.360 -2.087", "H 1.783 -0.753 2.226", "H -1.334 0.105 1.434", "H -0.512 -1.195 0.805", "H 1.413 0.378 3.253", "H -0.137 -0.644 2.296", "H -1.454 1.920 0.346", "H -2.848 1.501 0.845"], "saddle 2": ["O 0.391 1.397 -1.609", "Ge 2.089 0.802 -1.818", "S 1.508 -1.282 0.276", "Ge -0.203 -2.317 -0.709", "F 2.568 2.049 -3.073", "O -0.072 0.324 2.062", "O -0.119 2.623 0.758", "O -2.512 -0.795 2.009", "H -0.270 0.695 -1.732", "H 2.210 -0.473 -2.640", "H 2.990 1.245 -0.677", "H -1.098 -1.295 -1.447", "H 0.356 -3.328 -1.729", "H -1.061 -3.057 0.340", "H 0.610 -0.385 1.280", "H 0.032 2.247 -0.146", "H -0.990 -0.071 2.073", "H -0.149 1.225 1.621", "H -0.983 3.060 0.717", "H -2.871 -1.012 2.885", "H -2.426 -1.652 1.560"], "the products' complex": ["O -1.919 -0.750 0.625", "Ge -1.665 0.585 1.781", "S 2.739 0.614 0.224", "Ge 1.601 2.462 -0.437", "F 0.041 0.383 2.322", "O 1.054 -1.655 -1.587", "O -1.283 -0.273 -1.948", "O -0.123 -2.854 0.622", "H -1.720 -0.498 -0.321", "H -2.489 0.293 3.030", "H -1.702 1.951 1.101", "H 0.222 2.043 -0.964", "H 1.473 3.406 0.768", "H 2.476 3.063 -1.545", "H 1.857 0.297 1.197", "H 1.649 -1.001 -1.170", "H 0.694 -2.168 -0.823", "H -1.081 0.662 -2.105", "H -0.400 -0.724 -1.918", "H -0.602 -3.674 0.432", "H -0.822 -2.163 0.714"], "saddle 3": ["O 0.024 -1.100 0.163", "Ge 1.463 -0.218 -0.568", "S 0.455 0.330 -2.677", "Ge -1.035 1.866 -2.013", "F 2.405 -0.691 1.246", "O -0.963 0.103 2.177", "O 1.214 0.264 3.204", "O -1.651 -1.977 -1.892", "H -0.604 -1.443 -0.516", "H 1.604 1.222 -0.072", "H 2.540 -1.108 -1.190", "H -0.380 2.771 -0.950", "H -1.435 2.690 -3.251", "H -2.280 1.183 -1.413", "H 1.284 -0.333 3.967", "H -1.119 -1.372 -2.454", "H -0.668 -0.374 1.312", "H 1.774 -0.147 2.445", "H 0.069 0.222 2.752", "H -1.410 -2.868 -2.190", "H -1.290 0.981 1.920"], "intermediate 2": ["O 1.253 -0.426 2.297", "Ge 0.203 -1.604 0.520", "S -1.403 -0.030 0.676", "Ge -3.168 -1.075 -0.301", "F -0.500 -2.582 -0.890", "O 2.039 1.974 1.383", "O -0.319 1.345 -2.125", "O 2.300 1.557 -1.306", "H 0.697 -0.304 3.082", "H 0.151 -2.703 1.578", "H 1.489 -1.155 -0.165", "H -2.965 -1.134 -1.821", "H -3.331 -2.471 0.316", "H -4.346 -0.157 0.064", "H -0.458 0.690 -2.826", "H 2.125 1.852 0.402", "H 1.526 0.491 2.012", "H 1.381 1.451 -1.656", "H -0.731 0.946 -1.329", "H 2.704 0.681 -1.405", "H 1.357 2.654 1.493"], "saddle 4": ["O 0.001 1.400 -0.471", "Ge 1.663 1.014 -1.032", "S 1.478 -1.711 0.281", "Ge -0.565 -2.280 -0.376", "F 2.030 2.605 -1.883", "O 0.700 -0.626 2.827", "O -1.925 0.717 -2.272", "O -0.695 1.371 2.093", "H -0.697 1.150 -1.130", "H 1.725 0.082 -2.234", "H 2.657 1.114 0.113", "H -0.701 -2.047 -1.899", "H -0.843 -3.774 -0.090", "H -1.625 -1.431 0.358", "H 1.007 -1.108 1.802", "H -1.800 1.171 -3.121", "H 0.136 -1.260 3.304", "H 0.115 0.198 2.599", "H -1.794 -0.224 -2.477", "H -0.456 1.428 1.124", "H -0.409 2.211 2.484"]}, "run_times": ["search by a learned potential (OrbMol-v2) plus a model of solvation, 2 runs (11 to 21 atoms): 238 to 1,361 s each on 16 vCPUs (AMD EPYC).", "convergence of saddles, with the descents to their ends, by B3LYP-D4 in C-PCM water, in PySCF, 5 runs (21 atoms): 472 to 578 s each on 8 vCPUs (AMD EPYC).", "relaxation of the lowest candidates by B3LYP-D4 in C-PCM water, in PySCF, 4 runs (21 atoms): 320 to 386 s each on 8 vCPUs (AMD EPYC).", "vibrations by B3LYP-D4 in C-PCM water, in PySCF, 8 runs (21 atoms): 505 to 749 s each on 16 vCPUs (AMD EPYC, Intel Xeon).", "def2-TZVPD single points in PySCF, in four functionals in SMD water, and in ωB97M-V also in C-PCM and a vacuum, 14 runs (2 to 21 atoms): 11 to 679 s each on 4 vCPUs (AMD EPYC, Intel Xeon).", "search by a learned potential (OrbMol-v2) plus a model of solvation, 4 runs (2 to 10 atoms): 11 to 261 s each on 4 vCPUs (AMD EPYC).", "relaxation of the lowest candidates by B3LYP-D4 in C-PCM water, in PySCF, 5 runs (2 to 11 atoms): 12 to 200 s each on 4 vCPUs (AMD EPYC).", "vibrations by B3LYP-D4 in C-PCM water, in PySCF, 5 runs (2 to 11 atoms): 7 to 218 s each on 4 vCPUs (AMD EPYC)."]}